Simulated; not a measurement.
{"formula": "Rb3MoF8", "space_group": "Cmc2_1", "property": "effective masses", "method": {"name": "r²SCAN+U without spin–orbit coupling or phonons, as the bare bands' conductivity masses, averaged over each edge's carriers at 300 K", "program": "The DFT code and BoltzTraP2 26.3.1"}, "notes": ["A carrier's mass is the harmonic mean over directions.", "The distance to the next band is the least at one k-point, among the states within 0.1 eV of the edge.", "A density-of-states mass is that of one band with both spins which would hold as many carriers.", "The moments are held in their order, which a real crystal may have lost at 300 K. Another order, even of nearly the same energy, can halve or double a heavy mass.", "Values are capped at 50 mₑ. A heavier mass is only rough, and the interpolation's noise can make it far too light.", "These masses can depend strongly on the U, and with the same U two codes differed by a quarter in one of our tests. Real carriers in such a crystal may hop as small polarons, which are left out.", "Coordinates of k are in the reciprocal axes of the conventional cell.", "The remaining notes are on the crystal's structure and ground state.", "The gap in r²SCAN+U may be too narrow, but a U on Mo or W can also open a gap in a crystal that is really a metal.", "r²SCAN+U can choose the wrong magnetic order, or give one to a crystal that really has none.", "A U can give moments to a compound with one d electron that really has none, as it does the metal SrVO₃, and VO₂, whose ions really pair.", "With a U, an order of the d orbitals can distort a crystal far more than it really does."], "caution": "Some of these results are doubtful; see the notes after them.", "structure": {"cell": {"a": 8.614, "b": 14.666, "c": 6.538}, "sites": [["Rb", "4a", 0, 0.1581, 0], ["Rb", "8b", 0.2318, 0.0782, 0.4963], ["Mo", "4a", 0, 0.3369, 0.5036], ["F", "4a", 0, 0.0004, 0.7426], ["F", "4a", 0, 0.2075, 0.4267], ["F", "4a", 0, 0.3401, 0.2072], ["F", "4a", 0, 0.4411, 0.6866], ["F", "8b", 0.144, 0.2838, 0.6995], ["F", "8b", 0.1952, 0.3942, 0.4234]], "relaxed_in": "r²SCAN+U (U = 2.7 eV on Mo)", "starting_structure": "a guess, made by putting other elements into another crystal's structure, and relaxing or resizing it with learned potentials"}, "values": {"electron_mass_mₑ": "over 50", "electron_masses_by_direction_mₑ": {"along a": "over 50", "along c": "over 50", "along b": "over 50"}, "electron_density_of_states_mass_mₑ": 22, "effective_density_of_conduction_states_at_300_K_per_cm3": 2.6e+21, "conduction_bottom_at": "zone-boundary point k = (0, 0, 0.5)", "distance_to_the_next_conduction_band_of_its_spin_eV": 0.0, "distance_to_the_conduction_bottom_of_the_other_spin_eV": 0.64, "hole_mass_mₑ": 46, "hole_masses_by_direction_mₑ": {"along b": 29, "along a": "over 50", "along c": "over 50"}, "hole_density_of_states_mass_mₑ": 11, "effective_density_of_valence_states_at_300_K_per_cm3": 9.1e+20, "valence_top_at": "zone-boundary point k = (0, 1, 0)", "distance_to_the_next_valence_band_of_its_spin_eV": 0.0, "distance_to_the_valence_top_of_the_other_spin_eV": 0.41}, "ground_state": {"method": "r²SCAN+U", "program": "dft", "energy_above_hull_meV_per_atom": 0, "magnetic_order": "ferromagnetic", "kind_of_order_is_decided_in_this_method": false}, "notes_on_the_results": {"notes": ["Electrons, whose edge lies at the zone-boundary point k = (0, 0, 0.5): 110 mₑ along a, 120 along c and 2700 along b, with a harmonic mean of 160. Their density-of-states mass, that of one band with both spins which would hold as many carriers as all their valleys do, is 21.9 mₑ. Two bands of one spin meet at the edge, to within 5 meV. The other spin's edge lies about 0.64 eV higher.", "Holes, whose edge lies at the zone-boundary point k = (0, 1, 0): 29.3 mₑ along b, 53 along a and 82 along c, with a harmonic mean of 45.9. Their density-of-states mass, that of one band with both spins which would hold as many carriers as all their valleys do, is 11.0 mₑ. At the edge's own wavevector, the next band of its spin lies 0.03 eV lower. Among the states within 0.1 eV of the edge, that vertical distance falls to zero. The other spin's edge lies about 0.41 eV lower.", "The remaining notes are on the crystal's structure and ground state.", "The crystal's relaxation began in space group P6_3mc with 24 atoms in the primitive cell, and didn't keep that symmetry.", "The magnetic order is undecided, since the lowest states are too close to rank with confidence."], "on_the_method": {"known_error": "We have no test on magnets or on bands as narrow as its electrons' and holes', whose masses depend strongly on the functional and the U, and whose real carriers often hop as small polarons."}}, "run_times": {"this_property": ["r²SCAN+U single point with band energies, 4 runs (24 atoms, 90 k-points, spin-polarised): from 46 s (bands at 30 k-points) to 5.0 min (bands at 320 k-points) on 16 vCPUs (Intel Xeon), summing to 11 min.", "BoltzTraP2, band interpolation and Boltzmann transport (24 atoms, 6 bands, 30 irreducible k-points): 3 s on 4 vCPUs (AMD EPYC).", "Together these used 2.9 vCPU-hours."]}}